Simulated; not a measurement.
{"material": "amorphous SiO₂/largely crystalline HfO₂ with an oxide layer of In, at 3.6×10¹⁴ cations/cm²", "family": "thinner and thicker dipole layers between amorphous silica and largely crystalline hafnia", "design": {"dopant": "In", "codopant": null, "share": 50, "cations": 4}, "added_cations_1e14_per_cm2": {"In": 3.63}, "method": "Learned potentials made this structure. NEP89 quenched the two films, and PET-MAD relaxed them, and then, with every mass set to 25 u, melted the middle of the stack at 5000 K, held it at 3200 K for 4.5 ps, cooled it to 1400 K in 9 ps and then to 100 K, and relaxed it. r²SCAN at 500 eV (PAW, Γ point, dipole correction) then relaxed it for up to 12 steps, towards 0.12 eV/Å. Atoms tagged 0 stayed where the potentials put them, and those tagged 2 moved as one body. The undoped stacks' and crystalline oxides' values were calculated beforehand in the DFT code, with the same PAW files. A threshold shift is the vacuum step of a blank, which is the same stack with a layer of HfO₂, less this stack's. The blank's layer has as many cations as this one. What HSE06 adds to the blank is taken from a blank with eight. No cell was tested for whether bonds still join the silica to the hafnia.", "check_against_measurements": "At this dose the method failed its check. With La, Al and Y, mean shifts from the blank were 0.165 V off, where predicting no shift gives 0.166, though the three came out in the measured order. From the stack with no layer, which wasn't the check's zero, they were 0.05 V off. The measured values were interpolated or scaled from other doses, and the other elements and quantities are unchecked at this one. No measured shift was compared for In.", "limits": "There is no silicon channel, gate metal or fixed charge, and the layer was put at the interface by hand. The potentials have no explicit long-range electrostatics. PET-MAD's energies favour large dipoles more than r²SCAN's do, so it probably exaggerates differences between layers. The slab's free faces can set its gap. The melt's height is fixed by an assumed volume for each oxide, which the added thickness mostly repeats.", "note": "This is one small glass. Its step scatters from glass to glass by 0.6 to 1.2 V, depending on the layer, so only the mean of many is a prediction. A state's shares are as the DFT code divides it among the atoms, and another division would give other shares.", "zero_of_the_shifts": "The blank only adds HfO₂ to HfO₂, which should shift nothing, yet its vacuum step lies 0.21 ± 0.05 V from that of the stack with no layer, for an unknown cause. So the zero of these shifts is unsure by about that much, and those from the blank were mostly more negative than the measured ones. This layer's mean shift is negative from the blank and positive from the stack with no layer, so the calculation doesn't show which way it moves a threshold.", "threshold_shift_of_all_cells_V": {"mean": -0.152, "standard_error": 0.062, "cells": 127, "mean_from_the_stack_with_no_layer": 0.06}, "r2SCAN": {"vacuum_step_hafnia_less_silica_eV": -0.792, "slab_gap_eV": 3.31, "highest_filled_state_shares": {"O": 0.96, "Si": 0.0, "Hf": 0.04, "In": 0.0}, "lowest_empty_state_shares": {"O": 0.57, "Si": 0.04, "Hf": 0.08, "In": 0.31}, "threshold_shift_V": -0.536, "largest_force_left_eV_per_angstrom": 0.105, "dopants": {"In": {"effective_coordination_number": 4.65, "oxygen_bond_angstrom": 2.118, "share_of_its_oxygens_on_Si": 0.36, "share_of_its_oxygens_on_Hf": 0.64}}, "Si_O_Si_bridges": 43, "oxygens_on_one_Si": 10, "O_O_bonds": 0}, "structure_from_the_learned_potentials": {"cell_angstrom": [10.5, 10.5, 28.0], "elements": "O Si O O Si O O O Si O O O Si Si O O Si O O Si Si Si O O O O O O O Si Si O O Si O Si Si O Si O O O O O O O Si O O Si O Si O Si O Si O O O Si O O O Si O O Si Si O O O O O O Hf O O Hf O Hf O Hf O O Hf O O O O O O Hf O O Hf Hf O O Hf O Hf O O O O O O Hf Hf Hf O Hf O Hf Hf O Hf O O O O Hf O O O Hf Hf O O Hf O O O Hf O O Hf O O O Hf O O O O In O In In O O O In O", "tags": "1110100111100111100000000110110111001101000010001111101001101001000010112221222212112121221121211111221121111122211211221122122112221211122212211111111111", "positions_angstrom": [[0.904, 1.788, 13.813], [0.249, 2.777, 14.907], [6.033, 6.214, 9.228], [5.727, 4.44, 7.459], [7.674, 7.237, 12.306], [9.86, 3.636, 6.059], [4.069, 10.345, 7.797], [7.758, 7.616, 10.704], [1.014, 3.547, 10.879], [6.831, 3.727, 9.763], [9.008, 7.19, 15.446], [3.89, 1.062, 5.455], [5.192, 7.603, 6.243], [5.963, 1.327, 12.663], [1.285, 4.277, 9.485], [3.413, 5.553, 8.958], [1.832, 5.728, 9.129], [2.062, 2.992, 5.808], [9.553, 6.292, 6.217], [6.739, 4.906, 8.616], [4.602, 10.347, 6.252], [10.162, 10.208, 6.685], [0.714, 2.523, 7.995], [4.682, 3.587, 5.371], [3.867, 2.398, 7.714], [8.351, 8.696, 12.971], [2.376, 3.145, 11.655], [0.279, 1.008, 5.887], [8.642, 1.892, 9.249], [8.475, 8.6, 9.563], [3.622, 2.554, 6.094], [1.546, 6.697, 10.386], [4.58, 1.966, 12.103], [9.772, 9.001, 12.128], [6.201, 0.14, 6.42], [4.479, 6.776, 9.087], [1.487, 0.313, 13.447], [0.345, 2.095, 10.492], [4.22, 1.172, 8.74], [3.191, 1.238, 9.935], [7.399, 4.626, 5.483], [4.439, 8.884, 5.545], [8.222, 4.952, 7.93], [5.248, 6.187, 5.448], [5.795, 1.373, 9.208], [1.017, 6.368, 7.924], [5.783, 4.693, 5.866], [9.318, 7.638, 8.553], [0.624, 4.342, 14.584], [0.897, 6.308, 11.798], [2.314, 0.493, 12.083], [3.143, 1.721, 11.47], [5.935, 2.877, 17.145], [8.778, 4.847, 6.383], [6.207, 7.102, 12.93], [7.301, 9.563, 6.922], [8.658, 9.953, 6.144], [0.311, 4.759, 11.757], [0.138, 9.941, 13.089], [10.303, 7.266, 7.308], [5.56, 10.314, 13.188], [10.142, 0.188, 8.239], [4.367, 7.405, 7.613], [7.128, 2.11, 9.883], [7.586, 9.566, 8.525], [0.325, 8.695, 6.654], [10.347, 1.604, 9.006], [0.586, 2.57, 6.38], [7.061, 1.544, 11.449], [6.732, 8.081, 6.52], [9.403, 9.505, 10.621], [4.218, 7.585, 10.453], [8.762, 9.462, 20.615], [5.263, 6.74, 20.814], [1.763, 8.214, 22.2], [3.326, 0.425, 19.004], [3.504, 1.818, 22.624], [0.009, 0.377, 21.094], [5.256, 4.21, 20.617], [0.009, 5.626, 21.1], [10.21, 5.776, 19.029], [5.265, 8.213, 22.204], [3.533, 5.544, 19.026], [0.599, 2.059, 16.323], [7.01, 0.376, 21.101], [4.595, 0.378, 16.291], [7.008, 1.815, 22.629], [7.625, 7.543, 18.251], [0.013, 9.509, 22.567], [1.76, 6.739, 20.812], [9.289, 5.187, 16.837], [5.202, 4.553, 18.252], [1.759, 1.49, 20.808], [10.495, 0.891, 19.033], [8.757, 2.962, 22.205], [1.684, 5.366, 18.287], [7.098, 4.832, 18.899], [1.474, 10.483, 17.314], [7.365, 2.542, 15.637], [4.114, 7.724, 14.383], [1.757, 2.961, 22.201], [7.016, 9.509, 22.577], [2.337, 5.182, 16.524], [3.568, 2.862, 18.208], [3.512, 7.069, 22.624], [6.407, 2.086, 14.007], [5.362, 6.016, 16.98], [8.996, 4.056, 18.499], [9.782, 0.643, 17.174], [4.466, 9.644, 14.716], [0.009, 1.814, 22.625], [3.51, 5.626, 21.099], [8.762, 6.74, 20.813], [4.956, 1.243, 17.938], [1.776, 1.854, 18.352], [8.759, 1.492, 20.811], [2.224, 9.056, 18.455], [6.422, 10.454, 18.478], [3.515, 9.512, 22.575], [0.014, 7.067, 22.628], [0.647, 3.537, 18.421], [9.426, 7.198, 17.543], [5.268, 9.46, 20.619], [5.26, 1.488, 20.815], [8.583, 2.362, 17.498], [8.764, 8.213, 22.201], [7.01, 5.625, 21.102], [1.092, 7.473, 17.913], [6.231, 8.691, 15.836], [3.51, 0.376, 21.098], [7.0, 4.258, 22.578], [1.766, 9.461, 20.614], [3.997, 8.443, 17.989], [5.257, 2.964, 22.203], [4.353, 5.136, 13.66], [8.313, 0.638, 15.598], [5.992, 8.57, 17.86], [8.751, 4.212, 20.62], [7.014, 7.066, 22.629], [1.757, 4.21, 20.618], [9.013, 5.25, 14.732], [0.002, 4.258, 22.574], [3.506, 4.261, 22.575], [9.432, 9.2, 17.008], [10.385, 7.523, 12.06], [5.647, 6.18, 14.962], [7.177, 4.635, 15.133], [4.147, 6.902, 12.381], [2.533, 5.209, 14.554], [2.062, 6.431, 12.906], [8.497, 5.996, 12.927], [2.516, 10.139, 14.46], [8.193, 9.119, 15.163], [9.148, 3.06, 14.739]]}, "structure_after_r2SCAN": {"cell_angstrom": [10.5, 10.5, 28.0], "elements": "O Si O O Si O O O Si O O O Si Si O O Si O O Si Si Si O O O O O O O Si Si O O Si O Si Si O Si O O O O O O O Si O O Si O Si O Si O Si O O O Si O O O Si O O Si Si O O O O O O Hf O O Hf O Hf O Hf O O Hf O O O O O O Hf O O Hf Hf O O Hf O Hf O O O O O O Hf Hf Hf O Hf O Hf Hf O Hf O O O O Hf O O O Hf Hf O O Hf O O O Hf O O Hf O O O Hf O O O O In O In In O O O In O", "tags": "1110100111100111100000000110110111001101000010001111101001101001000010112221222212112121221121211111221121111122211211221122122112221211122212211111111111", "positions_angstrom": [[0.849, 1.951, 13.722], [0.199, 2.968, 14.797], [6.028, 6.207, 9.234], [5.727, 4.44, 7.459], [7.634, 7.39, 12.265], [9.86, 3.636, 6.059], [4.069, 10.345, 7.797], [7.713, 7.715, 10.661], [0.966, 3.597, 10.868], [6.829, 3.726, 9.749], [8.916, 7.38, 15.323], [3.89, 1.062, 5.455], [5.192, 7.603, 6.243], [5.946, 1.456, 12.595], [1.232, 4.313, 9.468], [3.403, 5.56, 8.992], [1.822, 5.751, 9.137], [2.062, 2.992, 5.808], [9.553, 6.292, 6.217], [6.739, 4.906, 8.616], [4.602, 10.347, 6.252], [10.162, 10.208, 6.685], [0.714, 2.523, 7.995], [4.682, 3.587, 5.371], [3.867, 2.398, 7.714], [8.344, 8.837, 12.892], [2.36, 3.232, 11.602], [0.279, 1.008, 5.887], [8.642, 1.899, 9.208], [8.498, 8.634, 9.542], [3.622, 2.554, 6.094], [1.5, 6.741, 10.362], [4.608, 2.121, 11.962], [9.792, 9.087, 12.098], [6.201, 0.14, 6.42], [4.479, 6.776, 9.087], [1.451, 0.466, 13.427], [0.32, 2.129, 10.491], [4.22, 1.172, 8.74], [3.162, 1.258, 9.909], [7.399, 4.626, 5.483], [4.439, 8.884, 5.545], [8.222, 4.952, 7.93], [5.248, 6.187, 5.448], [5.795, 1.372, 9.191], [1.017, 6.368, 7.924], [5.783, 4.693, 5.866], [9.318, 7.638, 8.553], [0.61, 4.526, 14.521], [0.867, 6.364, 11.781], [2.362, 0.613, 12.113], [3.146, 1.821, 11.42], [5.869, 3.104, 17.031], [8.778, 4.847, 6.383], [6.178, 7.328, 12.917], [7.301, 9.563, 6.922], [8.658, 9.953, 6.144], [0.263, 4.818, 11.737], [0.128, 10.08, 13.027], [10.303, 7.266, 7.308], [5.49, 10.476, 13.152], [10.142, 0.188, 8.239], [4.367, 7.405, 7.613], [7.132, 2.114, 9.852], [7.586, 9.566, 8.525], [0.325, 8.695, 6.654], [10.347, 1.604, 9.006], [0.586, 2.57, 6.38], [7.086, 1.558, 11.412], [6.732, 8.081, 6.52], [9.458, 9.531, 10.566], [4.215, 7.642, 10.412], [8.722, 9.716, 20.476], [5.222, 6.993, 20.675], [1.723, 8.467, 22.061], [3.281, 0.644, 18.864], [3.464, 2.071, 22.484], [-0.031, 0.631, 20.954], [5.215, 4.464, 20.478], [-0.031, 5.88, 20.962], [10.163, 6.009, 18.899], [5.224, 8.466, 22.065], [3.5, 5.797, 18.906], [0.54, 2.261, 16.217], [6.97, 0.629, 20.962], [4.567, 0.66, 16.134], [6.968, 2.069, 22.49], [7.619, 7.769, 18.139], [-0.028, 9.762, 22.428], [1.72, 6.992, 20.673], [9.285, 5.401, 16.716], [5.152, 4.772, 18.139], [1.719, 1.743, 20.669], [10.43, 1.138, 18.91], [8.716, 3.216, 22.066], [1.649, 5.582, 18.187], [7.056, 5.038, 18.752], [1.397, 10.693, 17.215], [7.302, 2.746, 15.537], [4.028, 7.885, 14.321], [1.716, 3.215, 22.062], [6.975, 9.762, 22.438], [2.396, 5.333, 16.467], [3.523, 3.08, 18.112], [3.472, 7.323, 22.484], [6.374, 2.285, 13.893], [5.365, 6.312, 16.943], [8.96, 4.28, 18.377], [9.724, 0.853, 17.066], [4.391, 9.807, 14.672], [-0.031, 2.068, 22.486], [3.47, 5.88, 20.96], [8.721, 6.993, 20.674], [4.914, 1.451, 17.817], [1.73, 2.08, 18.228], [8.719, 1.746, 20.672], [2.166, 9.274, 18.323], [6.371, 10.643, 18.312], [3.474, 9.765, 22.436], [-0.027, 7.32, 22.489], [0.606, 3.763, 18.291], [9.401, 7.415, 17.402], [5.227, 9.714, 20.48], [5.22, 1.742, 20.676], [8.528, 2.594, 17.363], [8.723, 8.466, 22.062], [6.969, 5.878, 20.963], [1.062, 7.676, 17.759], [6.159, 8.885, 15.754], [3.469, 0.629, 20.959], [6.96, 4.511, 22.439], [1.726, 9.714, 20.475], [3.926, 8.707, 17.777], [5.216, 3.217, 22.064], [4.397, 5.284, 13.645], [8.24, 0.838, 15.501], [5.938, 8.727, 17.778], [8.711, 4.466, 20.481], [6.974, 7.319, 22.49], [1.717, 4.464, 20.479], [8.984, 5.429, 14.639], [-0.038, 4.511, 22.435], [3.465, 4.514, 22.436], [9.417, 9.402, 16.847], [10.402, 7.605, 12.1], [5.651, 6.416, 14.924], [7.154, 4.83, 15.073], [4.134, 7.016, 12.35], [2.56, 5.328, 14.506], [2.068, 6.478, 12.844], [8.433, 6.12, 12.833], [2.425, 10.292, 14.489], [8.117, 9.321, 15.069], [9.102, 3.248, 14.613]]}, "run_times": ["melt and quench of 2 cells with the learned potential PET-MAD, 64 runs (154 atoms): 1,990 to 5,156 s each on 4 vCPUs (AMD EPYC, Intel Xeon).", "r²SCAN relaxation, 127 runs (154 atoms): 94 to 569 s each on 16 vCPUs (AMD EPYC, Intel Xeon).", "HSE06 single point, 4 runs (154 atoms): 332 to 412 s each on 16 vCPUs (AMD EPYC)."]}